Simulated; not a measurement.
{"material": "amorphous SiO₂/largely crystalline HfO₂ with an oxide layer of Mo, at 3.6×10¹⁴ cations/cm²", "family": "thinner and thicker dipole layers between amorphous silica and largely crystalline hafnia", "design": {"dopant": "Mo", "codopant": null, "share": 50, "cations": 4}, "added_cations_1e14_per_cm2": {"Mo": 3.63}, "method": "Learned potentials made this structure. NEP89 quenched the two films, and PET-MAD relaxed them, and then, with every mass set to 25 u, melted the middle of the stack at 5000 K, held it at 3200 K for 4.5 ps, cooled it to 1400 K in 9 ps and then to 100 K, and relaxed it. r²SCAN at 500 eV (PAW, Γ point, dipole correction) then relaxed it for up to 12 steps, towards 0.12 eV/Å. Atoms tagged 0 stayed where the potentials put them, and those tagged 2 moved as one body. The undoped stacks' and crystalline oxides' values were calculated beforehand in the DFT code, with the same PAW files. A threshold shift is the vacuum step of a blank, which is the same stack with a layer of HfO₂, less this stack's. The blank's layer has as many cations as this one. What HSE06 adds to the blank is taken from a blank with eight. No cell was tested for whether bonds still join the silica to the hafnia.", "check_against_measurements": "At this dose the method failed its check. With La, Al and Y, mean shifts from the blank were 0.165 V off, where predicting no shift gives 0.166, though the three came out in the measured order. From the stack with no layer, which wasn't the check's zero, they were 0.05 V off. The measured values were interpolated or scaled from other doses, and the other elements and quantities are unchecked at this one. No measured shift was compared for Mo.", "limits": "There is no silicon channel, gate metal or fixed charge, and the layer was put at the interface by hand. The potentials have no explicit long-range electrostatics. PET-MAD's energies favour large dipoles more than r²SCAN's do, so it probably exaggerates differences between layers. The slab's free faces can set its gap. The melt's height is fixed by an assumed volume for each oxide, which the added thickness mostly repeats.", "note": "This is one small glass. Its step scatters from glass to glass by 0.6 to 1.2 V, depending on the layer, so only the mean of many is a prediction. A state's shares are as the DFT code divides it among the atoms, and another division would give other shares.", "zero_of_the_shifts": "The blank only adds HfO₂ to HfO₂, which should shift nothing, yet its vacuum step lies 0.21 ± 0.05 V from that of the stack with no layer, for an unknown cause. So the zero of these shifts is unsure by about that much, and those from the blank were mostly more negative than the measured ones. This layer's mean shift is negative from the blank and positive from the stack with no layer, so the calculation doesn't show which way it moves a threshold.", "left_out_of_the_mean_because": "the gap was under 0.2 eV", "r2SCAN": {"vacuum_step_hafnia_less_silica_eV": -2.497, "slab_gap_eV": 0.044, "highest_filled_state_shares": {"O": 0.93, "Si": 0.05, "Hf": 0.0, "Mo": 0.02}, "lowest_empty_state_shares": {"O": 0.39, "Si": 0.01, "Hf": 0.03, "Mo": 0.57}, "threshold_shift_V": 1.275, "largest_force_left_eV_per_angstrom": 0.075, "dopants": {"Mo": {"effective_coordination_number": 3.87, "oxygen_bond_angstrom": 1.787, "share_of_its_oxygens_on_Si": 0.19, "share_of_its_oxygens_on_Hf": 0.56}}, "Si_O_Si_bridges": 44, "oxygens_on_one_Si": 8, "O_O_bonds": 0}, "structure_from_the_learned_potentials": {"cell_angstrom": [10.5, 10.5, 29.0], "elements": "O O Si O Si O Si O O O O Si O Si O O Si O O O O O O Si O O O O Si O O O Si Si Si O O Si O O Si O Si O O Si Si O O Si O Si Si O Si Si O O O O O O O O O O O Si O O Si Si Hf O O Hf O Hf Hf O O O O O O Hf O Hf O O O O O Hf Hf O Hf Hf O O Hf Hf O O Hf Hf Hf O O Hf O Hf O O O O O O Hf Hf O O O Hf O Hf O O O O O O O O O O O O Hf O O O Hf Hf O O Mo O Mo Mo O O O O O O O O Mo O", "tags": "1110001100010010101011111100111101111010010011000101000010111001101101012222221122122222112122221221112112112121112222121212112111211111211211211111111111111111", "positions_angstrom": [[4.772, 3.697, 9.702], [3.486, 5.903, 9.94], [0.265, 5.103, 11.959], [10.055, 2.446, 9.126], [4.059, 4.326, 6.176], [10.076, 6.903, 7.968], [3.221, 6.176, 11.496], [3.31, 8.557, 14.621], [9.13, 8.247, 6.09], [6.52, 6.773, 7.931], [8.006, 0.011, 6.022], [4.203, 8.87, 10.639], [5.602, 4.932, 6.11], [1.937, 6.441, 5.868], [0.619, 7.758, 9.903], [5.473, 0.71, 6.759], [4.181, 5.194, 14.18], [7.048, 4.171, 8.163], [10.179, 4.278, 19.017], [9.766, 10.467, 7.874], [9.239, 0.481, 10.392], [5.5, 8.228, 9.978], [3.44, 7.795, 11.642], [3.21, 0.829, 9.598], [6.699, 5.383, 10.526], [9.683, 6.104, 11.29], [3.003, 5.303, 5.33], [2.064, 6.485, 7.494], [8.55, 10.255, 11.651], [5.307, 2.033, 12.467], [1.959, 3.844, 9.465], [2.335, 3.989, 18.693], [3.913, 1.186, 6.603], [9.57, 7.567, 10.569], [6.418, 4.06, 9.729], [4.547, 9.831, 11.974], [1.716, 5.799, 11.814], [9.46, 9.825, 6.384], [6.915, 2.64, 10.445], [7.665, 1.368, 8.216], [1.809, 9.397, 6.126], [8.24, 7.731, 9.643], [6.841, 5.403, 7.108], [6.835, 9.361, 8.135], [9.189, 8.74, 11.656], [0.879, 2.789, 10.055], [6.793, 7.977, 8.99], [0.389, 10.054, 5.6], [3.007, 0.001, 5.893], [5.421, 2.386, 14.018], [3.948, 2.685, 5.884], [3.443, 4.443, 9.217], [1.074, 7.456, 8.329], [0.328, 6.162, 5.563], [9.141, 1.09, 8.89], [9.542, 6.713, 6.441], [2.625, 4.892, 14.514], [3.537, 4.511, 7.657], [3.164, 9.683, 9.739], [4.722, 1.096, 10.147], [0.101, 5.042, 13.573], [3.166, 1.264, 8.048], [1.465, 8.93, 7.689], [0.279, 3.586, 11.36], [4.2, 5.521, 12.588], [2.218, 7.992, 5.364], [8.798, 0.2, 13.197], [5.998, 1.477, 11.093], [8.254, 5.712, 6.328], [1.881, 1.479, 10.314], [6.946, 0.243, 7.265], [1.115, 5.43, 14.765], [9.816, 8.822, 23.232], [2.812, 2.325, 21.664], [8.061, 4.729, 23.659], [8.065, 0.915, 22.144], [9.81, 2.327, 21.661], [4.563, 0.915, 22.147], [3.916, 7.615, 16.551], [8.215, 1.061, 19.997], [2.813, 7.573, 21.647], [1.064, 9.967, 23.664], [7.958, 8.334, 18.766], [8.067, 9.971, 23.665], [9.814, 5.046, 21.844], [6.315, 8.824, 23.236], [6.313, 10.3, 21.855], [1.066, 6.161, 22.127], [6.793, 1.822, 14.607], [7.617, 3.393, 19.251], [4.561, 9.97, 23.67], [10.293, 9.309, 19.035], [9.819, 7.573, 21.644], [2.815, 3.578, 23.245], [6.314, 3.582, 23.24], [8.062, 2.285, 23.616], [3.015, 2.465, 19.602], [9.812, 3.579, 23.243], [9.816, 10.3, 21.848], [6.445, 10.343, 18.864], [5.974, 8.53, 19.62], [1.056, 5.25, 17.986], [4.565, 2.283, 23.62], [4.588, 9.782, 16.594], [6.41, 5.021, 19.32], [1.064, 0.914, 22.143], [1.148, 10.407, 17.88], [5.288, 1.75, 17.38], [1.064, 7.525, 23.603], [9.632, 7.431, 19.506], [1.064, 4.723, 23.66], [9.755, 2.495, 19.525], [0.654, 4.766, 16.135], [4.192, 9.007, 20.092], [6.314, 5.046, 21.839], [8.067, 7.531, 23.598], [6.309, 2.326, 21.66], [2.816, 5.043, 21.846], [3.066, 7.51, 19.476], [8.065, 6.164, 22.125], [1.101, 6.643, 19.801], [4.566, 4.728, 23.661], [8.009, 6.169, 20.069], [2.814, 8.822, 23.235], [1.148, 1.425, 19.948], [8.469, 10.262, 18.36], [1.06, 2.28, 23.617], [4.74, 6.285, 20.025], [5.145, 3.92, 14.39], [5.865, 7.539, 12.953], [6.316, 7.576, 21.646], [4.491, 1.139, 20.113], [4.673, 6.377, 15.183], [2.757, 1.297, 17.885], [10.014, 1.236, 17.981], [8.029, 0.368, 16.593], [4.568, 7.53, 23.598], [4.17, 1.585, 14.832], [6.224, 1.863, 19.425], [2.814, 10.298, 21.851], [5.18, 7.718, 17.99], [2.803, 6.398, 17.621], [4.564, 6.162, 22.126], [7.629, 0.061, 14.766], [6.946, 0.148, 11.398], [0.793, 9.548, 13.53], [8.174, 6.673, 16.547], [1.182, 7.111, 14.977], [4.019, 0.895, 16.521], [4.774, 8.724, 13.403], [9.779, 6.682, 17.596], [0.047, 9.359, 16.259], [5.814, 9.766, 14.373], [4.99, 3.544, 19.385], [2.42, 8.83, 18.002], [7.731, 8.22, 15.83], [6.91, 5.738, 17.51], [2.15, 0.027, 15.908], [1.3, 9.008, 15.017], [8.503, 5.69, 15.243]]}, "structure_after_r2SCAN": {"cell_angstrom": [10.5, 10.5, 29.0], "elements": "O O Si O Si O Si O O O O Si O Si O O Si O O O O O O Si O O O O Si O O O Si Si Si O O Si O O Si O Si O O Si Si O O Si O Si Si O Si Si O O O O O O O O O O O Si O O Si Si Hf O O Hf O Hf Hf O O O O O O Hf O Hf O O O O O Hf Hf O Hf Hf O O Hf Hf O O Hf Hf Hf O O Hf O Hf O O O O O O Hf Hf O O O Hf O Hf O O O O O O O O O O O O Hf O O O Hf Hf O O Mo O Mo Mo O O O O O O O O Mo O", "tags": "1110001100010010101011111100111101111010010011000101000010111001101101012222221122122222112122221221112112112121112222121212112111211111211211211111111111111111", "positions_angstrom": [[4.766, 3.666, 9.695], [3.457, 5.88, 9.931], [0.262, 5.078, 11.977], [10.055, 2.446, 9.126], [4.059, 4.326, 6.176], [10.076, 6.903, 7.968], [3.214, 6.127, 11.488], [3.355, 8.494, 14.655], [9.13, 8.247, 6.09], [6.52, 6.773, 7.931], [8.006, 0.011, 6.022], [4.249, 8.854, 10.728], [5.602, 4.932, 6.11], [1.937, 6.441, 5.868], [0.619, 7.737, 9.909], [5.473, 0.71, 6.759], [4.179, 5.113, 14.136], [7.048, 4.171, 8.163], [10.336, 3.838, 19.081], [9.766, 10.467, 7.874], [9.267, 0.47, 10.379], [5.514, 8.231, 9.992], [3.5, 7.725, 11.692], [3.223, 0.817, 9.614], [6.668, 5.395, 10.516], [9.685, 6.101, 11.33], [3.003, 5.303, 5.33], [2.064, 6.485, 7.494], [8.59, 10.254, 11.641], [5.404, 1.973, 12.571], [1.959, 3.823, 9.449], [2.494, 3.623, 18.659], [3.913, 1.186, 6.603], [9.57, 7.552, 10.576], [6.412, 4.076, 9.733], [4.677, 9.694, 12.114], [1.707, 5.795, 11.853], [9.46, 9.825, 6.384], [6.904, 2.65, 10.465], [7.665, 1.368, 8.216], [1.809, 9.397, 6.126], [8.243, 7.735, 9.649], [6.841, 5.403, 7.108], [6.835, 9.361, 8.135], [9.199, 8.734, 11.663], [0.884, 2.776, 10.045], [6.793, 7.977, 8.99], [0.389, 10.054, 5.6], [3.007, 0.001, 5.893], [5.443, 2.338, 14.123], [3.948, 2.685, 5.884], [3.445, 4.42, 9.211], [1.074, 7.456, 8.329], [0.328, 6.162, 5.563], [9.141, 1.09, 8.89], [9.542, 6.713, 6.441], [2.658, 4.726, 14.504], [3.537, 4.511, 7.657], [3.194, 9.678, 9.844], [4.711, 1.087, 10.242], [0.115, 4.932, 13.593], [3.166, 1.264, 8.048], [1.465, 8.93, 7.689], [0.294, 3.573, 11.352], [4.183, 5.392, 12.544], [2.218, 7.992, 5.364], [8.881, 0.246, 13.163], [6.023, 1.48, 11.134], [8.254, 5.712, 6.328], [1.884, 1.469, 10.314], [6.946, 0.243, 7.265], [1.152, 5.249, 14.786], [9.86, 8.453, 23.323], [2.856, 1.956, 21.754], [8.105, 4.36, 23.75], [8.108, 0.546, 22.235], [9.854, 1.958, 21.751], [4.607, 0.546, 22.238], [3.935, 7.46, 16.636], [8.244, 0.634, 20.077], [2.856, 7.203, 21.738], [1.108, 9.598, 23.755], [8.021, 8.07, 19.191], [8.111, 9.602, 23.756], [9.858, 4.676, 21.935], [6.358, 8.454, 23.327], [6.356, 9.93, 21.946], [1.109, 5.791, 22.218], [6.826, 1.877, 14.797], [7.675, 2.992, 19.386], [4.604, 9.601, 23.76], [10.37, 8.873, 18.944], [9.863, 7.204, 21.735], [2.858, 3.209, 23.336], [6.357, 3.212, 23.331], [8.105, 1.916, 23.707], [3.06, 2.105, 19.682], [9.856, 3.21, 23.333], [9.859, 9.93, 21.939], [6.474, 10.01, 18.81], [6.002, 8.263, 19.695], [1.177, 4.885, 18.044], [4.609, 1.914, 23.711], [4.699, 9.557, 16.595], [6.432, 4.61, 19.506], [1.108, 0.545, 22.233], [1.206, 10.061, 17.84], [5.286, 1.498, 17.491], [1.107, 7.155, 23.694], [9.693, 7.042, 19.591], [1.108, 4.354, 23.751], [9.789, 2.103, 19.618], [0.736, 4.552, 16.16], [4.211, 8.649, 20.23], [6.358, 4.677, 21.93], [8.11, 7.161, 23.689], [6.353, 1.956, 21.751], [2.859, 4.674, 21.937], [3.143, 7.149, 19.543], [8.108, 5.794, 22.216], [1.182, 6.258, 19.87], [4.609, 4.358, 23.752], [8.083, 5.746, 20.164], [2.857, 8.452, 23.326], [1.174, 1.097, 20.067], [8.535, 9.872, 18.38], [1.103, 1.911, 23.708], [4.76, 5.918, 20.111], [5.15, 3.874, 14.451], [5.995, 7.326, 12.838], [6.36, 7.207, 21.737], [4.534, 0.758, 20.201], [4.653, 6.392, 15.04], [2.806, 0.952, 17.988], [10.029, 0.85, 18.06], [8.141, -0.217, 16.519], [4.611, 7.16, 23.689], [4.25, 1.455, 14.915], [6.259, 1.476, 19.491], [2.857, 9.928, 21.942], [5.197, 7.427, 18.088], [2.868, 6.118, 17.646], [4.608, 5.793, 22.216], [7.693, 0.158, 14.713], [6.987, 0.159, 11.413], [0.86, 9.363, 13.488], [8.16, 5.945, 16.69], [1.258, 6.91, 14.991], [4.046, 0.648, 16.558], [4.954, 8.465, 13.453], [9.743, 6.182, 17.753], [0.196, 9.118, 16.232], [6.109, 9.479, 14.381], [5.021, 3.162, 19.584], [2.548, 8.538, 18.033], [7.669, 7.479, 16.128], [6.787, 5.165, 17.649], [2.222, -0.135, 15.958], [1.428, 8.793, 14.943], [8.442, 4.991, 15.343]]}, "run_times": ["melt and quench of 2 cells with the learned potential PET-MAD, 64 runs (160 atoms): 2,015 to 5,347 s each on 4 vCPUs (AMD EPYC, Intel Xeon).", "r²SCAN relaxation, 128 runs (160 atoms): 120 to 696 s each on 16 vCPUs (AMD EPYC, Intel Xeon).", "HSE06 single point, 4 runs (160 atoms): 704 to 788 s each on 16 vCPUs (AMD EPYC, Intel Xeon)."]}